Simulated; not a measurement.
{"subject": "β-Ga₂O₃ with Sc on 1.67% of the Ga sites (6.3×10²⁰ cm⁻³)", "series": ["Dopants on 1.67% of the Ga sites of β-Ga₂O₃ (6.3×10²⁰ cm⁻³)", "Sc on Ga in β-Ga₂O₃"], "host": {"name": "β-Ga₂O₃", "space_group": "C2/m", "conventional_vectors_ang": {"a": [12.256, 0.0, 0.005], "b": [0.0, 3.04, 0.0], "c": [-1.389, 0.0, 5.641]}, "about": "Its lattice was relaxed beforehand in our DFT code, with r²SCAN.", "conduction_edge_at": "Γ", "valence_edge_at": "a point 0.70 Å⁻¹ from Γ"}, "cell": {"about": "One neutral dopant in a periodic cell with the undoped lattice, so the dopants form an ordered array, all of them substitutional, with no pairs, clusters or compensating defects. It doesn't show whether so much can be dissolved, or how much of it would be active in a real sample. In particular, one neutral dopant can't form a negative DX centre by taking another's electron.", "formula": "Ga59O90Sc", "nearest_dopants_apart_ang": 12.1, "vectors_ang": [[7.517, 7.599, -5.638], [7.517, -7.599, -5.638], [-10.868, 0.0, -5.646]]}, "structure": {"method": "r²SCAN in VASP 6.6.1 (our patched build), on a k-mesh of 3×3×3, through Γ, with our own optimiser. PBEsol first relaxed 12 starts with no symmetry in a cell of 60 atoms: the dopant on each of the 2 distinct sites, and on the best one or two, with its neighbours moved out or in, with a bond broken in either of two ways, and shaken. r²SCAN then relaxed the lowest few there, each with the symmetry that it nearly had, and the best once more with no symmetry and a bond stretched. The lowest, and up to three others that might be lower at this concentration, were then relaxed in this cell. A form with less symmetry is taken only if it's lower by about 0.03 eV. In r²SCAN, a dopant whose valence differs from the replaced atom's began with a moment, and unless one is given lost it, or was lower without it. A hybrid's own relaxation, which wasn't run, might trap a carrier that this leaves free.", "site": "Ga 4i, beside 6 O", "point_group": "m", "keeps_the_site's_symmetry": true, "dopant's_move_ang": 0.05, "bonds_ang": ["O 2.028", "O 2.033", "O 2.033", "O 2.129", "O 2.174", "O 2.174"], "the_replaced_atom's_bonds_ang": ["O 1.938", "O 1.945", "O 1.945", "O 2.012", "O 2.073", "O 2.073"], "atoms_near_the_dopant_ang": ["Sc 0.000 0.000 0.000", "O 2.004 0.000 0.316", "O -0.401 1.618 1.164", "O -0.401 -1.618 1.164", "O -1.980 0.000 -0.783", "O 0.146 -1.584 -1.481", "O 0.146 1.584 -1.481", "Ga -0.006 3.072 -0.056", "Ga -0.006 -3.072 -0.056", "Ga -1.747 -1.528 -2.155", "Ga -1.747 1.528 -2.155", "Ga 0.110 1.546 2.920", "Ga 0.110 -1.546 2.920", "Ga -3.276 0.000 0.555", "O 1.096 0.000 3.137", "Ga 2.957 -1.541 0.585", "Ga 2.957 1.541 0.585", "O 2.475 0.000 -2.458", "Ga 1.490 -1.530 -2.766", "Ga 1.490 1.530 -2.766", "O -1.364 0.000 -3.303", "O 1.910 3.034 0.290", "O 1.910 -3.034 0.290", "O -2.757 0.000 2.323", "O -1.906 3.051 -0.746", "O -1.906 -3.051 -0.746"]}, "lattice_strain": {"method": "r²SCAN in VASP 6.6.1 (our patched build): the doped cell's stress, less the undoped cell's and corrected for the plane waves' cutoff and the forces left on its atoms, over the host's stiffness. This is the strain that would free the cell, to first order, averaged over the dopant's orientations. It includes the free carriers' own effect. The bands below are at the undoped lattice, and the gap's further change is the undoped host's under this strain, in r²SCAN.", "known_error": "Against measured lattices, for 17 dopants in Si, Ge, diamond, GaAs, GaSb and two oxides, the median error in the strain over the dopants' density was 0.25 Å³, or 9%, with every sign right, which passed our check. In those oxides, Nb's in SrTiO₃ was 1% too large, and Sn's in In₂O₃ 37% too small. It has no layered host.", "mean_linear_strain_percent": 0.133, "by_axis_percent": {"along a": 0.174, "along b": 0.143, "normal to a and b": 0.083}, "linear_strain_over_the_dopants'_density_ang3": 2.1, "gap's_further_change_eV": -0.031}, "bands": {"method": "Each method is a self-consistent run in VASP 6.6.1 (our patched build) on the structure above, with a Gaussian smearing of 0.08 eV and no spin–orbit coupling. Our own script unfolds its orbitals by projecting them on the host's Bloch states. A doped cell's band edge is where most of the weight of the host's edge state has gone, so the dopant's own states may lie in the gap beyond it. Where the dopant splits degenerate states, an edge or valley is the mean of those that fold onto one k-point of the cell. Changes are from the same cell with no dopant, and an edge's own shift is against the mean potential at the cores of the host's atoms beyond the dopant's neighbours. A share on an atom is that of the weight within all the atoms' spheres. Carriers count as free where over half of their orbital (or 35%, if that gives a whole number of them) lies on the host's few states nearest the edge, or nearly all on its nearest dozen, and the edge itself holds some. Two filled orbitals that share one such state evenly count as one. The plane waves reach 430 eV, with the PAW files Ga_d_GW, O_GW and Sc_sv. The array folds host states near the conduction edge onto each other, and the dopant's self-consistent potential mixes them. The scattering potential is the root-mean-square matrix element between those that first become nearly level, about 0.92 eV from the edge and 0.56 Å⁻¹ apart, times the cell's volume. Where a second band is nearly level at the same wavevector, the mean includes the element with it too, which may be zero by symmetry. In the Born approximation the rate of scattering between them goes as its square. It isn't a mobility, and says nothing of scattering between other states. It's left out where the dopant mixes them strongly with further levels. Levels are from the doped cell's valence edge, and their ranges are over the k-points that were run. The dopant's own are the states with over a quarter of their weight on it, within the energies that were looked at.", "known_error": "For 11 isovalent dopants in tetrahedral hosts and In₂O₃, HSE06's change of gap, with the lattice free, always had the measured sign, and a median error of 0.02 eV, or 18% (15 to 34% in the meta-GGAs). It missed our check on the differences between one host's dopants. In our tests on F in ZnO and Al in Si, a cutoff of 620 eV with finer grids moved the meta-GGAs' change of gap, Fermi level and mass by at most 1%. For Al in 54 atoms of Si, a finer k-mesh moved HSE06's by 3%, 1% and under 1%. The array's shape matters. For 147 dopants in two shapes of cell, scaled to one concentration, r²SCAN's change of gap differed by a median of 0.012 eV (28% of it), and for one in ten by over 0.04 eV, or more than its own size. ", "r²SCAN, a meta-GGA": {"k_mesh": "3×3×3, through Γ", "spin": "It was run without spin.", "outcome": "It gives no free carriers.", "undoped_gap_eV": 2.964, "gap_change_eV": 0.065, "conduction_edge": {"shift_eV": 0.058, "weight_kept_percent": 98, "on_the_dopant_percent": 0.3}, "valence_edge": {"shift_eV": -0.007, "weight_kept_percent": 99, "on_the_dopant_percent": 0.1}, "gap_between_the_cell's_filled_and_empty_bands_at_the_k_points_run_eV": 3.029, "conduction_band_at_the_level_that_one_electron_for_each_dopant_would_reach": {"slope_over_the_undoped_band's": 0.99, "with_only_the_seven_nearest_put_down_to_the_array": 0.99, "with_the_array's_own_slowing": 0.98, "weight_kept_percent": 98, "on_the_dopant_percent": 0.3, "on_the_replaced_atom_when_undoped_percent": 0.9}, "scattering_potential_for_electrons_eV_ang3": 37.0, "dopant's_own_levels": [{"shell": "d", "lies": "in the conduction band", "mean_eV": 5.86, "range_eV": [5.63, 6.1], "filled_percent": 0, "on_the_dopant_percent": 56}], "energies_looked_at_eV": [-1.2, 6.5]}, "TASK, a meta-GGA made for band gaps": {"k_mesh": "3×3×3, through Γ", "spin": "It was run without spin.", "outcome": "It gives no free carriers.", "undoped_gap_eV": 4.06, "gap_change_eV": 0.065, "conduction_edge": {"shift_eV": 0.057, "weight_kept_percent": 98, "on_the_dopant_percent": 0.2}, "valence_edge": {"shift_eV": -0.008, "weight_kept_percent": 99, "on_the_dopant_percent": 0.1}, "gap_between_the_cell's_filled_and_empty_bands_at_the_k_points_run_eV": 4.125, "conduction_band_at_the_level_that_one_electron_for_each_dopant_would_reach": {"slope_over_the_undoped_band's": 0.99, "with_only_the_seven_nearest_put_down_to_the_array": 0.99, "with_the_array's_own_slowing": 0.98, "weight_kept_percent": 98, "on_the_dopant_percent": 0.2, "on_the_replaced_atom_when_undoped_percent": 0.9}, "scattering_potential_for_electrons_eV_ang3": 42.0, "dopant's_own_levels": [{"shell": "d", "lies": "in the conduction band", "mean_eV": 6.57, "range_eV": [6.34, 6.93], "filled_percent": 0, "on_the_dopant_percent": 69}], "energies_looked_at_eV": [-1.2, 7.6]}, "LAK, a meta-GGA made for gaps and bonding": {"k_mesh": "3×3×3, through Γ", "spin": "It was run without spin.", "outcome": "It gives no free carriers.", "undoped_gap_eV": 3.245, "gap_change_eV": 0.065, "conduction_edge": {"shift_eV": 0.057, "weight_kept_percent": 98, "on_the_dopant_percent": 0.3}, "valence_edge": {"shift_eV": -0.007, "weight_kept_percent": 99, "on_the_dopant_percent": 0.1}, "gap_between_the_cell's_filled_and_empty_bands_at_the_k_points_run_eV": 3.309, "conduction_band_at_the_level_that_one_electron_for_each_dopant_would_reach": {"slope_over_the_undoped_band's": 0.99, "with_only_the_seven_nearest_put_down_to_the_array": 0.99, "with_the_array's_own_slowing": 0.98, "weight_kept_percent": 98, "on_the_dopant_percent": 0.3, "on_the_replaced_atom_when_undoped_percent": 0.9}, "scattering_potential_for_electrons_eV_ang3": 36.0, "dopant's_own_levels": [{"shell": "d", "lies": "in the conduction band", "mean_eV": 6.06, "range_eV": [5.79, 6.34], "filled_percent": 0, "on_the_dopant_percent": 60}], "energies_looked_at_eV": [-1.2, 6.8]}, "no_result": {"HSE06": "It wasn't run in this cell."}, "agreement": "The methods agree on the number of free carriers. At the undoped lattice the gap widens in r²SCAN, TASK and LAK."}, "run_times": ["PBEsol relaxation of a doped cell in VASP, 12 runs (60 atoms): 235 to 708 s each on 8 vCPUs (AMD EPYC, Intel Xeon).", "r²SCAN relaxation of a doped cell in VASP, 4 runs (60 to 150 atoms): 1,220 to 6,174 s each on 32 vCPUs (AMD EPYC, Intel Xeon).", "r²SCAN bands of the doped cell in VASP (150 atoms): 3,142 s on 32 vCPUs (AMD EPYC).", "r²SCAN bands of the undoped cell in VASP (150 atoms): 3,555 s on 32 vCPUs (AMD EPYC).", "TASK bands of the doped cell in VASP (150 atoms): 3,367 s on 32 vCPUs (AMD EPYC).", "TASK bands of the undoped cell in VASP (150 atoms): 3,076 s on 32 vCPUs (Intel Xeon).", "LAK bands of the doped cell in VASP (150 atoms): 4,103 s on 32 vCPUs (AMD EPYC).", "LAK bands of the undoped cell in VASP (150 atoms): 3,774 s on 32 vCPUs (AMD EPYC).", "r²SCAN stress of the doped cell in VASP (150 atoms): 4,276 s on 32 vCPUs (AMD EPYC).", "r²SCAN stress of the undoped cell in VASP (150 atoms): 4,655 s on 32 vCPUs (AMD EPYC)."]}